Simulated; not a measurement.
{"property": "core-level binding energies and their shifts (XPS)", "surface": "bare Ta(110)", "species": "XeF2 (xenon difluoride), after a reaction on the surface. It is split into Xe (with no bond to the surface) and 2 × F (bonded to the surface's Ta). Within the adsorbate 2 Xe–F bonds opened.", "structure_from": "r²SCAN+rVV10 in our DFT code relaxed it, after a search with a learned potential. That search was for the whole adsorbate and met this product on the way, so other products may lie lower, and the barrier to it wasn't calculated. In that functional it lies at -8.87 eV from the clean slab and the free adsorbate.", "series": ["Core levels of the products of the adsorption of fluorinating gases on bare Ta(110), changing the gas", "Core levels of the products of the adsorption of XeF2 on the close-packed faces of bare metals, changing the metal"], "slab": "The slab was cut from the bulk crystal, with 4 atomic layers. The lowest 2 are held at the bulk's places. Here its cell has 64 Ta, Xe and 2 F in all, on 1.23 nm², which makes 0.81 of the added species per nm².", "definition": "A binding energy is the energy that takes one electron out of that atom's core shell, with the other electrons relaxed and the nuclei held, as in the main line of an X-ray photoelectron spectrum (XPS). It counts from the Fermi level. For a shift from a gas, the clean face's work function is added. A shift is this line less the other, so that a positive one is a higher binding energy. Its initial-state part is the change in the depth of the shell's Kohn–Sham level without a hole, and its final-state part is the rest, which is negative where the hole is better screened. Satellites, multiplets and vibrations are left out.", "method": "Plane-wave PAW DFT in VASP 6.6.1, in r²SCAN, RPBE and PBEsol, all on that one structure, with a cutoff of 450 eV, real-space projectors, Gaussian smearing of 0.15 eV, a shifted 3×3 mesh, and the Coulomb kernel cut off across the vacuum. The PAW files are Ta_pv, Xe_GW and F. Each energy is the difference of two self-consistent total energies, with and without the hole (ΔSCF). The hole is spherical and has no spin, and the rest of the core is frozen. The runs have no spin. The electron goes to the Fermi level. Our own classical correction, for a charge and its mirror image with the calculated dipole, takes out the repulsion of the hole's periodic images. Charges are Bader's, from critic2, and count the hole's own. They're only a rough guide to a shift, since a hole makes its atom's basin swell, and the border between two atoms of one element moves easily. So a species' gain of Bader electrons overstates what the hole draws from the slab, most of all where its atom is bonded to the surface. A bond here is a distance within about 0.4 Å of the sum of two covalent radii.", "scale": "The calculation gives only differences, so each functional is made to match one measured line of each element, which no shift depends on: F 1s at 694.31 eV in HF gas (as given by Beach, 1985); Xe 3d5/2 at 676.7 eV in Xe gas (as given by Schippers et al., 2014); Ta 4f7/2 at 21.6 eV from the Fermi level in tantalum (as given by the X-Ray Data Booklet).", "known_errors": "Our lab check was on faces of metals, clean and with atoms or small molecules. r²SCAN missed 19 measured shifts of the substrate's own top atoms by 0.07 eV on average, or 20% of their mean size (RPBE by 0.06 eV and PBEsol by 0.06 eV), and by 0.1 at most, and had the right sign in 15 of the 15 of 0.2 eV or more. It missed 34 binding energies by 0.20 eV on average, or 0.05% (RPBE by 0.26 eV and PBEsol by 0.27 eV), and by 0.7 at most. In a change of those from one species or surface to another it missed by 0.29 eV, or 23% of the changes' mean size. That met our own marks. It had no case like this one, with such a species on this sort of substrate, so these values' errors may be larger. On the molecules by which we chose the PAW files, r²SCAN's shifts differed on average from those of all-electron PySCF, whose whole core relaxes, by 0.03 eV for F (3%; 8 molecules; 0.01 eV in the final-state part alone), 0.04 eV for Xe (1%; 2 molecules; 0.05 eV in the final-state part alone) and 0.19 eV for Ta (6%; 3 molecules; 0.07 eV in the final-state part alone). In tests on Al, Cu or Ru, a line moved by 0.02 eV on average and 0.07 at most with the holes twice as far apart, at the same coverage (6 holes, in PBEsol); by 0.01 eV on average and 0.02 at most with a finer k-mesh (6 holes, in PBEsol); by 0.04 eV on average and 0.14 at most with a cutoff of 600 eV and exact projectors (6 holes, in r²SCAN). At the top of a tall species the holes' distance moved one by 0.11 eV. No thicker slab of a metal was tested. No shift of a surface species from a free molecule was checked against measurements, and such a one also has the error of the face's vacuum level. The lines are for this coverage, and include the field of the species in the other cells. In three PBEsol tests outside metals, a quarter of the coverage moved a line by 0.14 to 0.37 eV, or 14 to 27% of the species' change to the vacuum level. A line also depends on its structure: bonds 0.02 Å shorter moved one molecule's Hf 4f by 0.22 eV.", "substrate": {"about": "Its own lines are of a hole in a supercell of 64 atoms of the bulk crystal, at the slab's calculated lattice. The scales' crystals have lattices of their own, so even a pure metal's line can differ a little from the one that sets its scale.", "binding_energy_eV": {"Ta 4f7/2": {"r²SCAN": 21.57, "RPBE": 21.57, "PBEsol": 21.57}}, "clean_face's_work_function_eV": {"r²SCAN": 4.89, "RPBE": 4.66, "PBEsol": 4.88}, "work_function_with_the_species_in_r²SCAN_eV": 4.51}, "lines": [{"line": "F 1s", "atom": "F1", "which_is": "F, bonded to 3 Ta of the surface", "atoms_like_it_with_itself": 2, "bond_lengths_ang": {"surface Ta": [2.19, 2.22, 2.31]}, "height_over_the_clean_face's_outermost_heavy_atom_ang": 1.4, "binding_energy_eV": {"r²SCAN": 685.4, "RPBE": 685.33, "PBEsol": 685.44}, "shifts": [{"from": "free XeF2's F bonded to Xe", "eV": {"r²SCAN": -1.05, "RPBE": -1.29, "PBEsol": -1.14}, "initial-state_part_in_r²SCAN_eV": 1.74, "final-state_part_in_r²SCAN_eV": -2.79}], "in_r²SCAN": {"bader_charge_without_and_with_the_hole_e": [-0.79, -0.1], "species'_gain_of_bader_electrons_with_the_hole": 0.34, "correction_for_the_hole's_images_already_included_eV": 0.0}}, {"line": "Xe 3d5/2", "atom": "Xe2", "which_is": "Xe (which has no bond to the surface)", "atoms_like_it_with_itself": 1, "height_over_the_clean_face's_outermost_heavy_atom_ang": 3.6, "binding_energy_eV": {"r²SCAN": 670.35, "RPBE": 670.41, "PBEsol": 670.26}, "shifts": [{"from": "free XeF2's Xe bonded to 2 F", "eV": {"r²SCAN": -4.38, "RPBE": -4.4, "PBEsol": -4.34}, "initial-state_part_in_r²SCAN_eV": -2.28, "final-state_part_in_r²SCAN_eV": -2.1}], "in_r²SCAN": {"bader_charge_without_and_with_the_hole_e": [-0.01, 0.81], "species'_gain_of_bader_electrons_with_the_hole": 0.22, "correction_for_the_hole's_images_already_included_eV": -0.12}}, {"line": "Ta 4f7/2", "atom": "Ta3", "which_is": "surface Ta bonded to 10 Ta, and to 2 F of the species", "atoms_like_it_with_itself": 1, "bond_lengths_ang": {"Ta": "2.79 to 3.33", "species F": [2.19, 2.22]}, "height_over_the_clean_face's_outermost_heavy_atom_ang": 0.1, "binding_energy_eV": {"r²SCAN": 22.43, "RPBE": 22.39, "PBEsol": 22.39}, "shifts": [{"from": "the substrate's own line", "eV": {"r²SCAN": 0.87, "RPBE": 0.82, "PBEsol": 0.83}, "initial-state_part_in_r²SCAN_eV": 1.0, "final-state_part_in_r²SCAN_eV": -0.13}], "in_r²SCAN": {"bader_charge_without_and_with_the_hole_e": [0.37, -0.29], "correction_for_the_hole's_images_already_included_eV": 0.0}}, {"line": "Ta 4f7/2", "atom": "Ta4", "which_is": "surface Ta bonded to 10 Ta, and to F of the species", "atoms_like_it_with_itself": 4, "bond_lengths_ang": {"Ta": "2.78 to 3.31", "species F": [2.31]}, "height_over_the_clean_face's_outermost_heavy_atom_ang": 0.1, "binding_energy_eV": {"r²SCAN": 22.2, "RPBE": 22.16, "PBEsol": 22.17}, "shifts": [{"from": "the substrate's own line", "eV": {"r²SCAN": 0.63, "RPBE": 0.59, "PBEsol": 0.61}, "initial-state_part_in_r²SCAN_eV": 0.77, "final-state_part_in_r²SCAN_eV": -0.14}], "in_r²SCAN": {"bader_charge_without_and_with_the_hole_e": [0.07, -0.58], "range_of_the_like_atoms'_initial-state_shifts_from_this_one_eV": [-0.12, 0.05], "correction_for_the_hole's_images_already_included_eV": 0.0}}], "agreement_of_the_functionals": {"shifts_whose_sign_they_agree_on": 4, "shifts_whose_sign_they_disagree_on": 0, "their_mean_span": "0.09 eV, or 5% of the shifts' mean size"}, "clean_face's_top_atoms'_binding_energies_in_r²SCAN_eV": ["Ta bonded to 10 Ta, 0.0 Å deep: 21.91", "Ta bonded to 14 Ta, 2.2 Å deep: 21.58"], "structure": {"about": "In Å, with z along the outward normal. The atoms with lines are numbered, and the rest of the species and the slab's nearest atoms follow.", "cell_ang": [[11.41, 0.0, 0.0], [-3.803, 10.757, 0.0], [0.0, 0.0, 21.0]], "atoms": ["F1 0.00 0.00 0.00", "Xe2 -2.26 1.45 2.22", "Ta3 1.32 -1.14 -1.33", "Ta4 -1.57 -1.05 -1.33", "F 2.75 -0.07 0.00", "Ta 3.18 1.63 -1.32", "Ta 0.25 1.72 -1.37", "Ta 4.20 -1.13 -1.37", "Ta -0.64 0.29 -3.59", "Ta 2.25 -3.77 -1.38", "Ta 0.32 -2.40 -3.63", "Ta 2.21 0.29 -3.58", "Ta -2.54 -2.39 -3.62", "Ta -0.62 -3.71 -1.40", "Ta -4.41 -1.07 -1.38", "Ta -2.64 1.71 -1.37", "Ta 3.18 -2.41 -3.62", "Ta -3.49 0.30 -3.61", "Ta -3.47 -3.74 -1.38"]}, "run_times": ["the ground state of a slab in VASP, in PBEsol and then RPBE and then r²SCAN (67 atoms): 4,504 s on 16 vCPUs (AMD EPYC).", "a core hole of a slab in VASP, in PBEsol and then RPBE and then r²SCAN, 4 runs (67 atoms): 2,257 to 2,993 s each on 16 vCPUs (AMD EPYC, Intel Xeon)."]}